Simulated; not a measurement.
{"material": "amorphous Al₀.₆Sr₀.₄O₁.₃ on InAs", "family": "amorphous insulators on silicon, germanium and other cubic channels", "design": {"channel": "InAs", "host": "Al", "guest": "Sr", "share": 0.4, "nitrogen": 0}, "what": "one periodic stack of amorphous Al₀.₆Sr₀.₄O₁.₃ and InAs(001), with two interfaces", "formula": "Al44In48Sr29As40O107", "method": "A stack is periodic, with two abrupt interfaces on InAs(001), and has no native oxide, interlayer, hydrogen or fixed charge. Both of the channel's faces end in In. The insulator has just enough extra anions to take the electrons of the faces' cut bonds. The insulator was melted and quenched between the faces by the learned potential PET-MAD, with every mass set to 25 u, under restraints that keep the channel whole, its back bonds free of anions, the anions apart and the film unpolarised. Then r²SCAN relaxed it for up to about eight steps at one k-point, with the channel's inner planes held, and lined up the two sides by the potentials at their atoms. The insulator's edges are medians over 6 cells of the glass alone, which PET-MAD quenched and r²SCAN relaxed. They are from PBE0 with 1/ε∞ of exact exchange, in one snapshot of PET-MAD's zero-point and 300 K vibrations. The channel's edges are HSE06's at r²SCAN's lattice, with the valence edge raised as spin–orbit coupling raises r²SCAN's. The code is our DFT code, but for the channel's lattice and spin–orbit shift and the glass's ε∞, which are VASP's.", "check_against_measurements": {"summary": "This method failed its check, against internal photoemission from one group on 12 channels and photoemission from seven groups on silicon. Between channels, a change in the insulator's conduction edge over the channel's valence edge was 0.68 eV off (root mean square), where 0.5 was allowed and predicting no change gives 0.70. A change of insulator was 0.69 eV off for electrons, against 0.64, and 0.87 for holes, against 0.92. Without silica, both were about twice as far off as predicting no change. Against internal photoemission, the conduction edges of insulators other than silica lay 0.5 eV too low on silicon, on average, and 0.5 eV too high on germanium. Barriers for holes were 0.7 eV too high on average, and Al₂O₃'s and HfO₂'s on silicon 0.9 to 2.3 eV too high. Nine of the alloy channels weren't compared, SiGe among them. The channel's gap, which the barrier for electrons subtracts, is unchecked, as are the density, the permittivity and the bonds.", "properties": {}}, "caveats": ["The potential feels no long-range field, and it sets where the ions near the interface end up, and so the interface's dipole. Melting eight pairs again in r²SCAN moved their mean barriers by up to 0.7 eV, and the standard errors leave that out.", "A stack has a gap if r²SCAN gives it over 0.3 eV at its one k-point. The others are averaged in, and the mean is unsound if they are the majority.", "By our own rule, a cell is partly crystallised if its cations' strongest Bragg peak is over half a perfect crystal's. Glassy ones have 0.15 to 0.4 of it, and some lie between.", "The hybrid's gaps of these glasses can miss those of real films by about 2 eV either way. Silica's is 9.9 eV against a measured 8.9 (Afanas'ev and Stesmans, 2000)."], "against_photoemission": "This very pair wasn't compared. In the check's Al₂O₃ on InAs, the insulator's conduction edge over the channel's valence edge is 0.26 eV above one group's measured value, and the barrier for holes is 0.80 eV above what follows from that group's gap of the insulator. This design may miss by another amount.", "this_stack": {"electron_barrier_ev": 2.786, "hole_barrier_ev": 3.135, "r2scan_gap_at_one_k_point_ev": 1.208}, "mean_of_all_stacks": {"electron_barrier_ev": 3.319, "hole_barrier_ev": 2.602, "percent_with_a_gap": 100.0}, "partly_crystallised": false, "strongest_bragg_peak_of_the_cations": 0.142, "mean_atom_of_the_channel_faces": {"bonds_to_insulator_anions": 2.375, "bonds_to_insulator_cations": 0.625, "bonds_along_the_face": 0.0, "share_with_under_four_bonds": 0.0}, "largest_force_left_ev_angstrom": 0.068, "quench_ps": 13.8, "structure_from_learned_potential": {"lattice_angstrom": [[12.219, 0.0, 0.0], [0.0, 12.219, 0.0], [0.0, 0.0, 34.865]], "sites_fractional": [["In", 0.9933, 0.9988, 0.4284], ["In", 0.2603, 0.2734, 0.4519], ["In", 0.9649, 0.4879, 0.4483], ["In", 0.2829, 0.7618, 0.4309], ["In", 0.458, 0.0282, 0.442], ["In", 0.7525, 0.2711, 0.4282], ["In", 0.5188, 0.495, 0.4329], ["In", 0.7291, 0.7685, 0.4374], ["As", 0.1192, 0.3819, 0.4035], ["As", 0.3566, 0.1482, 0.3932], ["As", 0.1295, 0.8695, 0.3929], ["As", 0.3836, 0.6173, 0.392], ["As", 0.6294, 0.3843, 0.384], ["As", 0.8745, 0.1327, 0.3897], ["As", 0.6061, 0.8983, 0.3972], ["As", 0.8764, 0.638, 0.4003], ["In", 0.0102, 0.2585, 0.3513], ["In", 0.2527, 0.0048, 0.3501], ["In", 0.9997, 0.7466, 0.3503], ["In", 0.2427, 0.4941, 0.3521], ["In", 0.4985, 0.2464, 0.3494], ["In", 0.7453, 0.9991, 0.3507], ["In", 0.5076, 0.7564, 0.3507], ["In", 0.763, 0.5171, 0.3498], ["As", 0.125, 0.125, 0.3066], ["As", 0.375, 0.375, 0.3066], ["As", 0.125, 0.625, 0.3066], ["As", 0.375, 0.875, 0.3066], ["As", 0.625, 0.125, 0.3066], ["As", 0.875, 0.375, 0.3066], ["As", 0.625, 0.625, 0.3066], ["As", 0.875, 0.875, 0.3066], ["In", 0.0, 0.0, 0.2628], ["In", 0.25, 0.25, 0.2628], ["In", 0.0, 0.5, 0.2628], ["In", 0.25, 0.75, 0.2628], ["In", 0.5, 0.0, 0.2628], ["In", 0.75, 0.25, 0.2628], ["In", 0.5, 0.5, 0.2628], ["In", 0.75, 0.75, 0.2628], ["As", 0.125, 0.375, 0.219], ["As", 0.375, 0.125, 0.219], ["As", 0.125, 0.875, 0.219], ["As", 0.375, 0.625, 0.219], ["As", 0.625, 0.375, 0.219], ["As", 0.875, 0.125, 0.219], ["As", 0.625, 0.875, 0.219], ["As", 0.875, 0.625, 0.219], ["In", 0.0, 0.25, 0.1752], ["In", 0.25, 0.0, 0.1752], ["In", 0.0, 0.75, 0.1752], ["In", 0.25, 0.5, 0.1752], ["In", 0.5, 0.25, 0.1752], ["In", 0.75, 0.0, 0.1752], ["In", 0.5, 0.75, 0.1752], ["In", 0.75, 0.5, 0.1752], ["As", 0.125, 0.125, 0.1314], ["As", 0.375, 0.375, 0.1314], ["As", 0.125, 0.625, 0.1314], ["As", 0.375, 0.875, 0.1314], ["As", 0.625, 0.125, 0.1314], ["As", 0.875, 0.375, 0.1314], ["As", 0.625, 0.625, 0.1314], ["As", 0.875, 0.875, 0.1314], ["In", 0.005, 0.9999, 0.0861], ["In", 0.2557, 0.2405, 0.0888], ["In", 0.9977, 0.502, 0.0864], ["In", 0.2459, 0.7545, 0.0856], ["In", 0.5012, 0.997, 0.0901], ["In", 0.7606, 0.2465, 0.0858], ["In", 0.5083, 0.4964, 0.0883], ["In", 0.7609, 0.7379, 0.089], ["As", 0.1263, 0.3654, 0.0471], ["As", 0.3727, 0.1078, 0.0457], ["As", 0.1233, 0.882, 0.0365], ["As", 0.3886, 0.6319, 0.0476], ["As", 0.639, 0.3793, 0.042], ["As", 0.8986, 0.1355, 0.0402], ["As", 0.6295, 0.8672, 0.0516], ["As", 0.8871, 0.6352, 0.039], ["In", 0.0516, 0.2452, 0.9909], ["In", 0.2551, 0.0007, 0.9892], ["In", 0.9683, 0.7961, 0.9905], ["In", 0.2784, 0.4769, 0.0145], ["In", 0.508, 0.2386, 0.0096], ["In", 0.759, 0.9922, 0.0141], ["In", 0.5137, 0.7567, 0.0025], ["In", 0.7475, 0.5242, 0.9978], ["O", 0.1215, 0.8834, 0.7186], ["Sr", 0.258, 0.5745, 0.8094], ["Sr", 0.86, 0.6455, 0.8871], ["O", 0.6465, 0.9653, 0.64], ["Al", 0.6564, 0.6028, 0.495], ["O", 0.6821, 0.77, 0.5867], ["O", 0.5529, 0.7823, 0.8287], ["O", 0.1643, 0.9304, 0.4989], ["O", 0.276, 0.2749, 0.5803], ["Sr", 0.6018, 0.5881, 0.6002], ["Sr", 0.1075, 0.3111, 0.7726], ["O", 0.2294, 0.575, 0.9708], ["Sr", 0.7883, 0.0564, 0.578], ["Al", 0.9894, 0.8377, 0.7304], ["Sr", 0.1925, 0.0203, 0.8009], ["Sr", 0.032, 0.7675, 0.4946], ["Al", 0.3479, 0.6384, 0.7142], ["O", 0.3068, 0.13, 0.4833], ["Al", 0.3231, 0.2474, 0.9551], ["O", 0.1475, 0.401, 0.8357], ["Al", 0.7232, 0.8501, 0.6261], ["O", 0.562, 0.5113, 0.9149], ["Sr", 0.2356, 0.5207, 0.5025], ["Al", 0.8633, 0.8244, 0.8047], ["O", 0.0833, 0.9622, 0.8584], ["Al", 0.3977, 0.1166, 0.7328], ["Al", 0.6331, 0.1068, 0.7873], ["Sr", 0.1539, 0.7944, 0.891], ["O", 0.5282, 0.1186, 0.7515], ["Sr", 0.0192, 0.5278, 0.5914], ["Al", 0.6157, 0.8616, 0.7939], ["Al", 0.4056, 0.8552, 0.9319], ["O", 0.6192, 0.99, 0.8161], ["O", 0.4323, 0.4823, 0.8012], ["O", 0.5474, 0.864, 0.7495], ["Sr", 0.505, 0.3376, 0.6669], ["Sr", 0.2865, 0.8254, 0.5998], ["O", 0.6106, 0.2169, 0.8175], ["Al", 0.6854, 0.4341, 0.9048], ["Al", 0.0135, 0.3305, 0.6845], ["Sr", 0.1035, 0.5856, 0.6989], ["O", 0.9431, 0.3329, 0.7285], ["Al", 0.9626, 0.8094, 0.5915], ["O", 0.95, 0.0259, 0.5241], ["O", 0.9891, 0.0927, 0.5966], ["Al", 0.0772, 0.4967, 0.8642], ["Al", 0.2911, 0.8616, 0.5022], ["Al", 0.9062, 0.0583, 0.7653], ["Sr", 0.9641, 0.2232, 0.4978], ["O", 0.1476, 0.1175, 0.5406], ["O", 0.6135, 0.0423, 0.9153], ["O", 0.039, 0.312, 0.5729], ["O", 0.6754, 0.7064, 0.9006], ["O", 0.371, 0.3469, 0.9889], ["O", 0.9896, 0.7056, 0.6255], ["O", 0.6397, 0.5487, 0.783], ["Sr", 0.7039, 0.9568, 0.7099], ["Al", 0.6212, 0.1486, 0.4936], ["O", 0.4212, 0.0669, 0.6178], ["Al", 0.7562, 0.5161, 0.8107], ["O", 0.2687, 0.8881, 0.9437], ["Al", 0.4746, 0.3799, 0.507], ["Sr", 0.4284, 0.2868, 0.7967], ["O", 0.3001, 0.3164, 0.913], ["Al", 0.9002, 0.4529, 0.7508], ["O", 0.6404, 0.3966, 0.5983], ["O", 0.4289, 0.8984, 0.8843], ["Sr", 0.028, 0.0258, 0.6616], ["O", 0.4383, 0.1553, 0.9553], ["Al", 0.102, 0.5826, 0.9481], ["Al", 0.1792, 0.0701, 0.4919], ["O", 0.7433, 0.8181, 0.7771], ["O", 0.7052, 0.2952, 0.9031], ["O", 0.7485, 0.787, 0.671], ["O", 0.7627, 0.1161, 0.5042], ["O", 0.0615, 0.6217, 0.8368], ["O", 0.1536, 0.5598, 0.9008], ["Sr", 0.344, 0.5135, 0.9186], ["Al", 0.5664, 0.0713, 0.6183], ["Al", 0.9826, 0.6356, 0.7958], ["Al", 0.5893, 0.6462, 0.9332], ["O", 0.8603, 0.0734, 0.8749], ["Sr", 0.406, 0.1203, 0.5473], ["O", 0.8749, 0.8332, 0.8561], ["Al", 0.5159, 0.4979, 0.7601], ["O", 0.9017, 0.9664, 0.8037], ["Al", 0.7127, 0.2975, 0.6229], ["Al", 0.1622, 0.2628, 0.5509], ["O", 0.0794, 0.8902, 0.5806], ["Al", 0.9272, 0.4127, 0.9334], ["Sr", 0.6871, 0.8941, 0.8811], ["O", 0.9557, 0.4459, 0.8849], ["O", 0.1522, 0.3373, 0.7], ["Sr", 0.787, 0.143, 0.9345], ["O", 0.9119, 0.9632, 0.7248], ["O", 0.0411, 0.5656, 0.4931], ["O", 0.28, 0.934, 0.6586], ["O", 0.8756, 0.9031, 0.4611], ["O", 0.1645, 0.3216, 0.5046], ["O", 0.9491, 0.2724, 0.9449], ["Al", 0.3247, 0.4078, 0.5847], ["O", 0.3585, 0.9004, 0.5436], ["O", 0.8235, 0.4029, 0.7901], ["Al", 0.3314, 0.5785, 0.6244], ["O", 0.4622, 0.7204, 0.9421], ["O", 0.7479, 0.3594, 0.667], ["Al", 0.8301, 0.9822, 0.5009], ["O", 0.8498, 0.365, 0.4692], ["O", 0.8628, 0.8883, 0.6166], ["O", 0.39, 0.4347, 0.5419], ["Sr", 0.4809, 0.0975, 0.867], ["O", 0.3549, 0.6871, 0.8587], ["Sr", 0.173, 0.2304, 0.8752], ["O", 0.0316, 0.7128, 0.9425], ["O", 0.6245, 0.191, 0.6389], ["Al", 0.941, 0.973, 0.8536], ["O", 0.2859, 0.2048, 0.7474], ["O", 0.0127, 0.5318, 0.763], ["O", 0.3086, 0.1538, 0.8338], ["O", 0.7994, 0.592, 0.6441], ["O", 0.8451, 0.6311, 0.8117], ["Sr", 0.5591, 0.886, 0.5362], ["O", 0.9484, 0.7288, 0.7015], ["Al", 0.5416, 0.0505, 0.9576], ["O", 0.3713, 0.884, 0.4601], ["O", 0.7308, 0.5896, 0.5387], ["O", 0.9792, 0.7731, 0.7774], ["O", 0.6204, 0.1836, 0.4456], ["O", 0.852, 0.9092, 0.9733], ["O", 0.7651, 0.9008, 0.5345], ["O", 0.6515, 0.6085, 0.4445], ["Sr", 0.7228, 0.3795, 0.5365], ["O", 0.8069, 0.5123, 0.7194], ["O", 0.6765, 0.7477, 0.4986], ["O", 0.5308, 0.0376, 0.4945], ["O", 0.6356, 0.1062, 0.9911], ["Al", 0.0511, 0.0188, 0.5591], ["O", 0.5339, 0.3718, 0.7368], ["O", 0.284, 0.6259, 0.6684], ["O", 0.3375, 0.985, 0.7353], ["O", 0.977, 0.2243, 0.6551], ["O", 0.7202, 0.4874, 0.8582], ["O", 0.3538, 0.8694, 0.8033], ["Sr", 0.7195, 0.3025, 0.7346], ["O", 0.4135, 0.6762, 0.6033], ["O", 0.01, 0.4855, 0.9643], ["Sr", 0.6834, 0.6716, 0.7276], ["Al", 0.4071, 0.8681, 0.7569], ["O", 0.9114, 0.74, 0.551], ["O", 0.2255, 0.5207, 0.5916], ["O", 0.0826, 0.1174, 0.4591], ["O", 0.79, 0.4759, 0.9401], ["O", 0.5723, 0.4836, 0.4966], ["O", 0.5927, 0.0609, 0.5698], ["Al", 0.8299, 0.4769, 0.6706], ["O", 0.7637, 0.1116, 0.7616], ["O", 0.5552, 0.2632, 0.518], ["Al", 0.4164, 0.8102, 0.8444], ["O", 0.8232, 0.2578, 0.5928], ["Al", 0.9621, 0.2313, 0.6053], ["O", 0.2496, 0.5826, 0.7439], ["Al", 0.2409, 0.227, 0.6986], ["Al", 0.2563, 0.8905, 0.7049], ["Sr", 0.5445, 0.5936, 0.8463], ["O", 0.3845, 0.1728, 0.6855], ["Al", 0.3209, 0.0722, 0.6518], ["O", 0.341, 0.784, 0.7226], ["Al", 0.7658, 0.7496, 0.5432], ["O", 0.3917, 0.3903, 0.4648], ["O", 0.2016, 0.1647, 0.9683], ["Sr", 0.7935, 0.2573, 0.8441], ["O", 0.0234, 0.1351, 0.7751], ["O", 0.6325, 0.6407, 0.9813], ["Al", 0.8747, 0.711, 0.6586], ["O", 0.398, 0.4481, 0.6264], ["O", 0.4792, 0.9232, 0.9692], ["O", 0.4843, 0.5983, 0.7246], ["O", 0.9741, 0.4544, 0.6611], ["O", 0.1945, 0.1319, 0.6649], ["O", 0.2444, 0.7253, 0.4906]]}, "structure_after_r2scan": {"lattice_angstrom": [[12.219, 0.0, 0.0], [0.0, 12.219, 0.0], [0.0, 0.0, 34.865]], "sites_fractional": [["In", 0.9905, 0.9938, 0.4293], ["In", 0.2524, 0.2665, 0.4529], ["In", 0.9618, 0.4829, 0.449], ["In", 0.2757, 0.7532, 0.4307], ["In", 0.4397, 0.0249, 0.4434], ["In", 0.752, 0.2682, 0.4277], ["In", 0.5145, 0.487, 0.4332], ["In", 0.7223, 0.7595, 0.4367], ["As", 0.1162, 0.3792, 0.4038], ["As", 0.3517, 0.1483, 0.3927], ["As", 0.1275, 0.8676, 0.3928], ["As", 0.3831, 0.6132, 0.392], ["As", 0.6282, 0.3818, 0.3836], ["As", 0.8728, 0.1278, 0.3896], ["As", 0.6017, 0.8962, 0.3983], ["As", 0.875, 0.6351, 0.4005], ["In", 0.0078, 0.2556, 0.3519], ["In", 0.251, 0.0029, 0.3502], ["In", 0.9977, 0.7451, 0.3506], ["In", 0.2405, 0.492, 0.3525], ["In", 0.4972, 0.2441, 0.3497], ["In", 0.7412, 0.9947, 0.3514], ["In", 0.5067, 0.7552, 0.3513], ["In", 0.7615, 0.5153, 0.3501], ["As", 0.125, 0.125, 0.3066], ["As", 0.375, 0.375, 0.3066], ["As", 0.125, 0.625, 0.3066], ["As", 0.375, 0.875, 0.3066], ["As", 0.625, 0.125, 0.3066], ["As", 0.875, 0.375, 0.3066], ["As", 0.625, 0.625, 0.3066], ["As", 0.875, 0.875, 0.3066], ["In", 0.0, 0.0, 0.2628], ["In", 0.25, 0.25, 0.2628], ["In", 0.0, 0.5, 0.2628], ["In", 0.25, 0.75, 0.2628], ["In", 0.5, 0.0, 0.2628], ["In", 0.75, 0.25, 0.2628], ["In", 0.5, 0.5, 0.2628], ["In", 0.75, 0.75, 0.2628], ["As", 0.125, 0.375, 0.219], ["As", 0.375, 0.125, 0.219], ["As", 0.125, 0.875, 0.219], ["As", 0.375, 0.625, 0.219], ["As", 0.625, 0.375, 0.219], ["As", 0.875, 0.125, 0.219], ["As", 0.625, 0.875, 0.219], ["As", 0.875, 0.625, 0.219], ["In", 0.0, 0.25, 0.1752], ["In", 0.25, 0.0, 0.1752], ["In", 0.0, 0.75, 0.1752], ["In", 0.25, 0.5, 0.1752], ["In", 0.5, 0.25, 0.1752], ["In", 0.75, 0.0, 0.1752], ["In", 0.5, 0.75, 0.1752], ["In", 0.75, 0.5, 0.1752], ["As", 0.125, 0.125, 0.1314], ["As", 0.375, 0.375, 0.1314], ["As", 0.125, 0.625, 0.1314], ["As", 0.375, 0.875, 0.1314], ["As", 0.625, 0.125, 0.1314], ["As", 0.875, 0.375, 0.1314], ["As", 0.625, 0.625, 0.1314], ["As", 0.875, 0.875, 0.1314], ["In", 0.0022, 0.0025, 0.0849], ["In", 0.2551, 0.2399, 0.0887], ["In", 0.9976, 0.502, 0.0865], ["In", 0.2434, 0.756, 0.0852], ["In", 0.4993, 0.9984, 0.0897], ["In", 0.7585, 0.247, 0.0858], ["In", 0.5065, 0.498, 0.0882], ["In", 0.7597, 0.7389, 0.0889], ["As", 0.1244, 0.3639, 0.0475], ["As", 0.3657, 0.1047, 0.0447], ["As", 0.1192, 0.881, 0.0354], ["As", 0.3861, 0.633, 0.047], ["As", 0.6336, 0.3776, 0.0415], ["As", 0.8953, 0.1412, 0.0392], ["As", 0.6265, 0.8667, 0.0515], ["As", 0.883, 0.6321, 0.0388], ["In", 0.0452, 0.265, 0.9871], ["In", 0.2439, 0.006, 0.9868], ["In", 0.9598, 0.7922, 0.9906], ["In", 0.2773, 0.4754, 0.0149], ["In", 0.5021, 0.2357, 0.0098], ["In", 0.7556, 0.9943, 0.015], ["In", 0.5093, 0.7586, 0.0021], ["In", 0.7382, 0.5245, 0.9981], ["O", 0.1019, 0.8731, 0.716], ["Sr", 0.2437, 0.5677, 0.8097], ["Sr", 0.8446, 0.6422, 0.8878], ["O", 0.6333, 0.957, 0.6405], ["Al", 0.6515, 0.5948, 0.4949], ["O", 0.6716, 0.7635, 0.5861], ["O", 0.5348, 0.7717, 0.8272], ["O", 0.1576, 0.9216, 0.4974], ["O", 0.267, 0.2658, 0.5818], ["Sr", 0.5911, 0.5806, 0.6002], ["Sr", 0.0925, 0.3012, 0.7731], ["O", 0.2172, 0.567, 0.971], ["Sr", 0.7759, 0.0492, 0.5775], ["Al", 0.9712, 0.8283, 0.7302], ["Sr", 0.1742, 0.0123, 0.8031], ["Sr", 0.0241, 0.7609, 0.4958], ["Al", 0.3329, 0.6312, 0.7146], ["O", 0.3003, 0.119, 0.4828], ["Al", 0.3187, 0.2465, 0.9537], ["O", 0.132, 0.3947, 0.8358], ["Al", 0.7113, 0.8432, 0.6259], ["O", 0.5511, 0.5056, 0.9162], ["Sr", 0.2291, 0.5136, 0.5051], ["Al", 0.8456, 0.8136, 0.8047], ["O", 0.0652, 0.9479, 0.8585], ["Al", 0.3791, 0.1085, 0.7336], ["Al", 0.6148, 0.0982, 0.7881], ["Sr", 0.1396, 0.7856, 0.8917], ["O", 0.5084, 0.1114, 0.753], ["Sr", 0.0068, 0.5209, 0.5904], ["Al", 0.5985, 0.8526, 0.7931], ["Al", 0.3958, 0.8499, 0.9317], ["O", 0.6029, 0.98, 0.8159], ["O", 0.417, 0.4755, 0.8017], ["O", 0.5288, 0.858, 0.7492], ["Sr", 0.4921, 0.3296, 0.6685], ["Sr", 0.2866, 0.8232, 0.6006], ["O", 0.5925, 0.2078, 0.8187], ["Al", 0.6742, 0.4301, 0.9054], ["Al", 0.9978, 0.3224, 0.6846], ["Sr", 0.0895, 0.5769, 0.6991], ["O", 0.9286, 0.3259, 0.7288], ["Al", 0.9505, 0.8014, 0.5923], ["O", 0.9443, 0.0181, 0.5238], ["O", 0.9771, 0.0848, 0.5968], ["Al", 0.0626, 0.492, 0.8639], ["Al", 0.2839, 0.8532, 0.5018], ["Al", 0.8883, 0.049, 0.7657], ["Sr", 0.9573, 0.2181, 0.4994], ["O", 0.141, 0.1071, 0.5418], ["O", 0.6031, 0.0395, 0.9147], ["O", 0.028, 0.3014, 0.573], ["O", 0.6596, 0.7009, 0.8995], ["O", 0.3676, 0.3445, 0.9877], ["O", 0.9715, 0.6955, 0.6261], ["O", 0.6249, 0.5415, 0.7835], ["Sr", 0.6879, 0.9482, 0.7102], ["Al", 0.6161, 0.1442, 0.4919], ["O", 0.407, 0.0555, 0.618], ["Al", 0.7419, 0.5105, 0.8112], ["O", 0.2598, 0.8893, 0.9425], ["Al", 0.468, 0.3731, 0.5073], ["Sr", 0.4114, 0.2797, 0.7971], ["O", 0.3008, 0.3144, 0.9109], ["Al", 0.8858, 0.4453, 0.7514], ["O", 0.6297, 0.3891, 0.5974], ["O", 0.4218, 0.8923, 0.8841], ["Sr", 0.0111, 0.0171, 0.6626], ["O", 0.4254, 0.1455, 0.954], ["Al", 0.09, 0.5701, 0.9485], ["Al", 0.1718, 0.0621, 0.4929], ["O", 0.7262, 0.8092, 0.7763], ["O", 0.6977, 0.292, 0.9042], ["O", 0.7352, 0.7789, 0.6705], ["O", 0.7559, 0.1081, 0.5037], ["O", 0.0483, 0.6166, 0.8367], ["O", 0.1403, 0.5506, 0.901], ["Sr", 0.3333, 0.5125, 0.9184], ["Al", 0.5524, 0.0613, 0.6186], ["Al", 0.9685, 0.6293, 0.7958], ["Al", 0.5765, 0.6417, 0.9332], ["O", 0.8455, 0.0675, 0.8735], ["Sr", 0.4001, 0.1138, 0.5474], ["O", 0.8553, 0.8254, 0.856], ["Al", 0.501, 0.4911, 0.7608], ["O", 0.8843, 0.9559, 0.8034], ["Al", 0.6979, 0.2891, 0.6229], ["Al", 0.1536, 0.2529, 0.5525], ["O", 0.0685, 0.8807, 0.5808], ["Al", 0.9117, 0.4051, 0.9316], ["Sr", 0.667, 0.8884, 0.8799], ["O", 0.9399, 0.4453, 0.8842], ["O", 0.1366, 0.3293, 0.6995], ["Sr", 0.7788, 0.1343, 0.9341], ["O", 0.894, 0.9543, 0.7248], ["O", 0.0346, 0.5579, 0.4949], ["O", 0.2683, 0.9257, 0.6596], ["O", 0.8719, 0.8977, 0.4606], ["O", 0.1592, 0.3113, 0.5059], ["O", 0.9371, 0.2648, 0.9416], ["Al", 0.3161, 0.3988, 0.5855], ["O", 0.352, 0.8944, 0.5426], ["O", 0.809, 0.3967, 0.7908], ["Al", 0.3197, 0.5712, 0.6245], ["O", 0.4494, 0.7142, 0.9419], ["O", 0.7299, 0.3497, 0.6675], ["Al", 0.8245, 0.9749, 0.5005], ["O", 0.8472, 0.3606, 0.4691], ["O", 0.8501, 0.8837, 0.6158], ["O", 0.3833, 0.4233, 0.5428], ["Sr", 0.463, 0.0964, 0.8693], ["O", 0.3382, 0.682, 0.86], ["Sr", 0.1623, 0.2303, 0.8773], ["O", 0.0162, 0.6984, 0.9434], ["O", 0.6082, 0.1831, 0.638], ["Al", 0.9233, 0.9631, 0.8533], ["O", 0.2686, 0.1984, 0.7472], ["O", 0.9979, 0.5249, 0.7632], ["O", 0.2899, 0.1482, 0.8346], ["O", 0.7798, 0.5819, 0.6451], ["O", 0.8304, 0.6264, 0.8114], ["Sr", 0.5516, 0.8793, 0.5341], ["O", 0.9303, 0.7168, 0.7024], ["Al", 0.5332, 0.0456, 0.9575], ["O", 0.3653, 0.8747, 0.4597], ["O", 0.7248, 0.582, 0.5386], ["O", 0.9639, 0.7659, 0.7774], ["O", 0.6181, 0.1844, 0.4447], ["O", 0.8454, 0.9077, 0.9738], ["O", 0.758, 0.893, 0.5334], ["O", 0.6502, 0.5982, 0.4443], ["Sr", 0.7153, 0.3731, 0.5371], ["O", 0.7912, 0.5022, 0.7199], ["O", 0.6693, 0.7395, 0.4981], ["O", 0.5251, 0.0338, 0.4934], ["O", 0.6264, 0.103, 0.9908], ["Al", 0.0411, 0.0107, 0.5602], ["O", 0.5194, 0.3648, 0.7377], ["O", 0.2707, 0.6196, 0.6683], ["O", 0.3174, 0.9774, 0.7362], ["O", 0.961, 0.2151, 0.6558], ["O", 0.7054, 0.4826, 0.8586], ["O", 0.3359, 0.8625, 0.8042], ["Sr", 0.7044, 0.2951, 0.736], ["O", 0.4034, 0.6674, 0.6032], ["O", 0.0061, 0.4622, 0.9639], ["Sr", 0.6691, 0.6626, 0.7278], ["Al", 0.3887, 0.8616, 0.7577], ["O", 0.9023, 0.7312, 0.5514], ["O", 0.2162, 0.5123, 0.5906], ["O", 0.0775, 0.1136, 0.4599], ["O", 0.7805, 0.4754, 0.9401], ["O", 0.5638, 0.4788, 0.4968], ["O", 0.5806, 0.0492, 0.5702], ["Al", 0.8129, 0.4665, 0.6711], ["O", 0.7455, 0.1033, 0.762], ["O", 0.55, 0.2568, 0.5174], ["Al", 0.4013, 0.8035, 0.8447], ["O", 0.8107, 0.2498, 0.5932], ["Al", 0.9496, 0.223, 0.6059], ["O", 0.2353, 0.5727, 0.7438], ["Al", 0.2248, 0.2187, 0.6983], ["Al", 0.2387, 0.8819, 0.7054], ["Sr", 0.5292, 0.5857, 0.847], ["O", 0.3692, 0.1636, 0.6859], ["Al", 0.3067, 0.0637, 0.6523], ["O", 0.3223, 0.7759, 0.724], ["Al", 0.7572, 0.7423, 0.5432], ["O", 0.3852, 0.3829, 0.465], ["O", 0.1924, 0.1713, 0.9655], ["Sr", 0.7757, 0.2485, 0.8443], ["O", 0.0053, 0.1263, 0.7752], ["O", 0.6259, 0.642, 0.9806], ["Al", 0.858, 0.6986, 0.6594], ["O", 0.3866, 0.4411, 0.6273], ["O", 0.4741, 0.916, 0.9685], ["O", 0.4692, 0.5913, 0.7253], ["O", 0.9568, 0.4454, 0.6608], ["O", 0.1794, 0.1229, 0.6648], ["O", 0.238, 0.7167, 0.4901]]}, "definitions": "The barrier for holes is the channel's valence edge less the insulator's, and that for electrons is the insulator's conduction edge less the channel's. By our own rule, the glass's valence edge passes over one filled level for every 20 anions, which in oxides usually puts it 0.2 to 0.7 eV under the highest, and with nitrogen can put it further. Its conduction edge passes over up to as many empty levels that are spread over fewer than ten atoms.", "run_times": ["r²SCAN and HSE06 on the channel's crystal in our DFT code (8 atoms): 52 s on 16 vCPUs (AMD EPYC).", "melt, quench and vibrations of the glass with PET-MAD, 6 runs (115 atoms): 1,566 to 2,793 s each on 4 vCPUs (AMD EPYC).", "r²SCAN relaxation of the glass in our DFT code, 6 runs (115 atoms): 110 to 306 s each on 16 vCPUs (AMD EPYC, Intel Xeon).", "levels of the glass in our DFT code, once with HSE06 and twice with dielectric-dependent PBE0, 6 runs (115 atoms): 234 to 694 s each on 16 vCPUs (AMD EPYC, Intel Xeon).", "melt and quench of the insulator on the channel with PET-MAD, 10 runs (268 atoms): 600 to 1,744 s each on 16 vCPUs (AMD EPYC, Intel Xeon).", "r²SCAN relaxation of the stack in our DFT code, 10 runs (268 atoms): 335 to 1,149 s each on 16 vCPUs (AMD EPYC, Intel Xeon)."]}